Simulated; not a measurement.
{"formula": "BaSbO2Cl", "space_group": "Cmcm", "property": "point defect", "of": {"defect": "Ba on Sb's site"}, "method": {"name": "HSE06 supercell at one k-point, with the atoms held where r²SCAN left them after a search in PBEsol, and corrected for its size", "program": "VASP 6.6.1, with our DFT code for the band gap and the permittivities, and pydefect 0.10.1 for the correction", "known_error": "This sort of defect wasn't checked systematically, but donors' levels deeper than 0.1 eV were 0.3 eV from measured ones on average, and anion vacancies' 0.5 eV; it binds localised holes less deeply than our study in r²SCAN, by up to 2 eV in the widest gaps."}, "notes": ["Charges from +1 to −1 were calculated, in a supercell of 60 atoms whose images lie 11.1 Å apart. There, at one mean-value k-point, away from Γ, VASP relaxed seven defect structures with PBEsol, and then, with r²SCAN, the best at each charge that the defect held. A relaxation stops, often at its first step in the second functional, once it is predicted to gain under 4 meV more in the first or 8 meV in the second, and that gain is counted. One that runs out of steps may have up to 50 meV left. The size correction (after Kumagai and Oba) uses a static permittivity of 9.1 to 12.3 by axis.", "Only the nearest neighbours are listed, so longer bonds may be left out.", "The remaining notes are on the crystal's structure and ground state.", "The gap in r²SCAN is typically 20 to 30% too narrow, by our tests."], "caution": "Some of these results are doubtful; see the notes after them.", "values": {"host_band_gap_eV": 3.98, "stable_charges": [0, -1], "further_charges_may_be_stable": true, "transition_levels": [{"charges": "0/-1", "above_valence_band_eV": 0.9, "below_conduction_band_eV": 3.08}]}, "structure": {"cell": {"a": 5.88, "b": 12.924, "c": 5.544}, "sites": [["Ba", "4c", 0, 0.1278, 0.25], ["Sb", "4c", 0, 0.4311, 0.25], ["O", "8e", 0.2837, 0, 0], ["Cl", "4c", 0, 0.7518, 0.25]], "relaxed_in": "r²SCAN", "starting_structure": "a measured one from the Crystallography Open Database"}, "ground_state": {"method": "r²SCAN", "program": "our DFT code", "energy_above_hull_meV_per_atom": 0, "magnetic_order": "none"}, "notes_on_the_results": {"notes": ["VASP then ran HSE06 on three of the defect's structures and on the perfect cell, with the atoms held. Those are the states that were stable in r²SCAN or might become so, and the hybrid hasn't tested any other charge. The valence-band top is the perfect cell's highest level, moved by r²SCAN's step from its k-point to the true top, and the gap of 4.0 eV is HSE06's by our DFT code. These values leave out spin–orbit coupling, which narrows the ground state's gap by 0.02 eV.", "As the Fermi level rises through the gap, the defect's charge goes from 0 to −1. (0/−1) lies 0.90 eV above the valence-band top and 3.08 eV below the conduction-band bottom. No positive state was found to be stable in the gap (but no starting structure put a second hole into the first one's distortion).", "Counting from the valence-band top, the study from r²SCAN's energies, in the same gap, has (0/−1) at 1.33 eV. That study's energy at a charge of 0 isn't plain r²SCAN's, whose self-interaction tends to spread a carrier. The trapped hole's energy is taken from its orbital, as calculated in the same structure without that carrier.", "At a charge of −1, it has 4 O at 2.56 Å and 4 Cl at 3.30 to 3.34 Å, where Sb had 4 O at 2.08 Å, and lies 0.5 Å off the site. At a charge of 0, with one unpaired electron and 65% of the atoms' spin on one Sb and two O, it has 4 O at 2.53 to 2.60 Å and 4 Cl at 3.24 to 3.31 Å, where Sb had 4 O at 2.08 Å, and lies 0.5 Å off the site.", "With self-interaction taken out, the study in r²SCAN traps a hole 1.33 eV from the valence-band top, at a charge of 0. Methods can differ by half an eV or more on such a carrier, even on one structure.", "HSE06 often makes so wide a gap too narrow, by a few tenths of an eV or, in the widest, by over 2 eV, so levels may lie further from one edge or both than is given, and one just inside the true gap may be missed."]}, "run_times": {"this_property": ["Our DFT code, r²SCAN single point (10 atoms, 48 k-points): 7 s on 4 vCPUs (AMD EPYC).", "Our DFT code, HSE06 single point with band energies (10 atoms, 36 k-points, bands at 3 k-points): 43 s on 16 vCPUs (AMD EPYC).", "Our DFT code, r²SCAN single point with band energies (10 atoms, 90 k-points, bands at 4 k-points): 10 s on 4 vCPUs (AMD EPYC).", "Our DFT code, r²SCAN DFPT Γ-point phonons, permittivity and Born charges with their ground state (10 atoms, 48 k-points, further k-points of its own for the field's response): 26 s on 16 vCPUs (AMD EPYC).", "pydefect, finite-size charge corrections, 13 runs: 2 to 4 s each on 4 vCPUs, summing to 34 s.", "Its runs, timed or not, include those on the perfect crystal, and the semilocal search for the defect's structures."]}}